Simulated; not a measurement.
{"formula": "LaCuHf2N4", "space_group": "Cmcm", "property": "point defect", "of": {"defect": "Cu vacancy"}, "method": {"name": "HSE06 supercell at one k-point, with the atoms held where r²SCAN left them after a search in PBEsol, and corrected for its size", "program": "VASP 6.6.1, with our DFT code for the band gap and the permittivities, and pydefect 0.10.1 for the correction"}, "notes": ["A shallow level's depth isn't the hybrid's own, since the model takes its mass and permittivity from the study in r²SCAN."], "caution": "Some of these results are doubtful; see the notes after them.", "structure": {"cell": {"a": 3.302, "b": 10.955, "c": 11.208}, "sites": [["La", "4c", 0, 0.1028, 0.25], ["Cu", "4c", 0, 0.8375, 0.25], ["Hf", "8f", 0, 0.3657, 0.0556], ["N", "4a", 0, 0, 0], ["N", "4c", 0, 0.4417, 0.25], ["N", "8f", 0, 0.2634, 0.6051]], "relaxed_in": "r²SCAN", "starting_structure": "a calculated one from the Alexandria database"}, "values": {"host_band_gap_eV": 1.01, "stable_charges": [0, -1], "transition_levels": [{"charges": "0/-1", "above_valence_band_eV": 0.0, "below_conduction_band_eV": 1.01, "kind": "shallow acceptor"}]}, "ground_state": {"method": "r²SCAN", "program": "our DFT code", "energy_above_hull_meV_per_atom": 38, "magnetic_order": "none"}, "notes_on_the_results": {"notes": ["Charges from +1 to −1 were calculated, in a supercell of 80 atoms whose images lie 9.9 Å apart. There, at one mean-value k-point, away from Γ, VASP relaxed seven defect structures with PBEsol, and then, with r²SCAN, the best at each charge that the defect held. A relaxation stops, often at its first step in the second functional, once it is predicted to gain under 4 meV more in the first or 8 meV in the second, and that gain is counted. One that runs out of steps may have up to 50 meV left. The size correction (after Kumagai and Oba) uses a static permittivity of 37 to 90 by axis, from our DFT code's perturbation theory with r²SCAN. That functional gives this crystal a direct gap of only 0.50 eV, so the permittivity is a rough one, from a coarse k-mesh that avoids the points of high symmetry.", "VASP then ran HSE06 on two of the defect's structures and on the perfect cell, with the atoms held. Those are the states that were stable in r²SCAN or might become so, and the hybrid hasn't tested any other charge. The valence-band top is the perfect cell's highest level, moved by r²SCAN's step from its k-point to the true top, and the gap of 1.0 eV is HSE06's by our DFT code. These values leave out spin–orbit coupling, which hardly changes the ground state's gap.", "As the Fermi level rises through the gap, the defect's charge goes from 0 to −1. (0/−1) is shallow: no deeper state of its hole was found, and a hydrogen-like model with a calculated band mass of 0.65 free-electron masses binds it by under 0.01 eV. No positive state was found to be stable in the gap.", "Counting from the valence-band top, the study from r²SCAN's energies, in the same gap, has (0/−1) shallow, under 0.01 eV from the valence-band top by a hydrogen-like model.", "At a charge of −1, its 4 nearest N (at first 1.96 to 2.01 Å away) move by under 0.05 Å on average.", "In HSE06 some of the charge is in a band at a charge of 0, so that state is left out.", "These further numbers aren't settled. A state at a charge of 0 isn't counted, since some of the charge is in a band. If it is counted, then by HSE06's own states, at 0 and −1, (0/−1) lies 0.10 eV inside the valence band. The energy of so spread a hole depends on the cell. At its one k-point, the perfect crystal's highest filled level lies 0.27 eV below the valence-band top, and the hole gains up to 0.13 eV by exchange with itself.", "The remaining notes are on the crystal's structure and ground state.", "In r²SCAN, a gap as narrow as this crystal's is often half the real one, or less."], "on_the_method": {"known_error": "This sort of defect wasn't checked systematically, but donors' levels deeper than 0.1 eV were 0.3 eV from measured ones on average, and anion vacancies' 0.5 eV."}}, "run_times": {"this_property": ["Our DFT code, r²SCAN single point (16 atoms, 48 k-points): 12 s on 4 vCPUs (AMD EPYC).", "Our DFT code, HSE06 single point with band energies (16 atoms, 96 k-points, bands at 2 k-points): 3.9 min on 16 vCPUs (AMD EPYC).", "Our DFT code, r²SCAN single point with band energies (16 atoms, 96 k-points, bands at 4 k-points): 17 s on 4 vCPUs (AMD EPYC).", "Our DFT code, r²SCAN DFPT permittivity and Born charges with their ground state (16 atoms, 40 k-points): 3.6 min on 16 vCPUs (AMD EPYC).", "Our DFT code, r²SCAN DFPT Γ-point phonons with their ground state (16 atoms, 40 k-points): 23 min on 16 vCPUs (AMD EPYC).", "pydefect, finite-size charge corrections, 9 runs: 2 to 4 s each on 4 vCPUs, summing to 22 s.", "Its runs, timed or not, include those on the perfect crystal, and the semilocal search for the defect's structures."]}}